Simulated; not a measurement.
{"material": "amorphous Si₄₁B₃₄Na₂₅ oxide", "nominal_atomic_percent": {"B": 13.85, "Na": 10.18, "O": 59.27, "Si": 16.7}, "how_its_cells_were_made": "The learned potential PET-MAD-S 1.6 cooled 6 melts of about 100 atoms (starting temperature 3800 to 4400 K) at 100 to 120 K/ps, with its pressure corrected to DFT's, to 45% of their starting temperature, and then to 300 K in a few ps. VASP, in r²SCAN+rVV10 without spin, then relaxed each glass's atoms and volume at 0 K. Springs kept the hot anions from pairing. So fast a quench leaves more disorder than a real glass has, and the composition may really crystallise or unmix.", "cell": "Number 3 of 6. One cell's values scatter about the glass's.", "atoms_in_the_cell": {"B": 14, "Na": 10, "O": 58, "Si": 16}, "structure": {"method": "A learned potential's quench, last relaxed in r²SCAN+rVV10 by our DFT code.", "cubic_cell_side_angstrom": 10.87, "positions_angstrom": {"B": [[7.26, 3.06, 7.44], [7.32, 6.7, 4.03], [2.14, 1.42, 6.95], [5.67, 10.67, 10.19], [6.72, 0.75, 8.27], [1.23, 1.77, 10.66], [0.95, 3.6, 6.88], [4.78, 5.4, 6.81], [8.61, 2.01, 8.99], [1.2, 8.47, 8.27], [5.64, 6.86, 8.46], [1.33, 5.21, 1.05], [6.67, 4.53, 5.32], [8.28, 10.71, 6.39]], "Na": [[2.21, 5.05, 4.7], [7.11, 8.43, 6.73], [9.32, 5.02, 7.16], [9.24, 0.68, 1.42], [4.82, 1.96, 5.89], [6.34, 4.59, 9.99], [9.97, 8.06, 5.34], [8.64, 2.59, 4.62], [6.89, 9.94, 3.81], [4.24, 9.79, 7.31]], "O": [[6.08, 9.45, 10.62], [8.9, 7.11, 7.42], [1.1, 7.21, 4.77], [5.26, 7.88, 7.75], [8.45, 9.72, 2.23], [2.08, 2.87, 6.75], [1.66, 7.22, 8.0], [6.51, 3.5, 4.23], [3.2, 9.51, 0.3], [4.34, 9.93, 2.7], [7.49, 5.63, 4.83], [3.28, 1.8, 1.55], [7.3, 10.66, 7.35], [7.52, 7.57, 0.96], [1.57, 0.52, 10.3], [8.18, 3.27, 8.5], [10.18, 6.93, 9.87], [0.64, 8.99, 0.02], [5.22, 5.18, 2.54], [5.2, 10.79, 5.01], [10.56, 3.08, 6.67], [5.33, 4.91, 5.69], [8.45, 9.77, 5.5], [3.5, 6.72, 3.89], [8.4, 7.32, 3.5], [2.18, 8.5, 2.55], [9.94, 1.7, 8.84], [4.48, 7.55, 1.63], [10.03, 7.59, 1.63], [3.04, 9.16, 4.9], [7.44, 3.92, 6.4], [8.32, 8.67, 9.49], [3.28, 0.84, 6.99], [1.31, 6.49, 0.6], [1.74, 2.81, 9.91], [5.46, 5.51, 8.02], [4.34, 3.19, 10.45], [2.82, 0.77, 3.98], [5.57, 0.17, 8.88], [2.53, 4.53, 0.87], [5.33, 0.71, 0.29], [0.88, 0.8, 7.1], [2.81, 5.06, 9.16], [3.93, 3.16, 3.72], [0.4, 1.99, 0.84], [10.75, 8.81, 8.18], [6.08, 7.3, 3.78], [6.31, 6.89, 9.7], [9.61, 2.61, 2.7], [6.41, 2.02, 7.5], [5.72, 2.77, 1.8], [1.4, 2.85, 3.15], [7.7, 1.11, 9.37], [9.1, 1.03, 6.4], [0.98, 4.93, 7.17], [2.13, 9.36, 8.77], [0.26, 4.59, 1.59], [3.43, 5.68, 6.72]], "Si": [[2.87, 3.9, 10.28], [4.82, 6.69, 2.96], [9.49, 7.84, 8.67], [0.07, 7.5, 0.33], [2.25, 5.76, 7.82], [0.12, 3.02, 2.11], [2.83, 2.1, 3.1], [2.32, 7.91, 4.1], [10.36, 1.54, 7.26], [3.9, 10.4, 4.23], [7.05, 8.18, 10.4], [5.37, 3.68, 3.11], [4.68, 2.07, 0.77], [1.88, 9.83, 10.3], [8.58, 8.17, 2.07], [3.54, 8.89, 1.75]]}}, "density": {"method": "The volume that VASP's r²SCAN+rVV10 gave after the learned potential's quench.", "known_error": "It was 4% from the measured density (root mean square) in 45 oxide glasses and dense films.", "g_per_cm3": 2.27}, "thermal_conductivity": {"method": "Calculated by the harmonic theory of Allen and Feldman, in r²SCAN+rVV10 without spin, by our plane-wave PAW DFT code. That relaxed the cell's atoms again at its volume, to 0.003 eV/Å, and found its force constants by perturbation theory, at 500 eV and Γ. They were interpolated to 4×4×4 wavevectors, with the long-ranged forces of the Born charges. A mode's diffusivity sums its couplings to the others by the heat flux, and we gave that sum's delta function a Gaussian's standard deviation of 1.5 meV, which is four spacings of the lower half of the modes. The modes have Bose–Einstein statistics, and the structure is frozen at every temperature. Anharmonicity, the long free paths of sound waves, any electrons' heat and a film's interfaces are left out.", "known_error": "It usually reads low, and it failed its check on films. For about 55 bulk oxide glasses at room temperature, it gave a median 0.8 of the measured value, and 0.65 to 1.1 for eight in ten. About a quarter of those were measured as diffusivities, which we multiplied by our own heat capacities. For 19 oxide and nitride films the median was 0.8 too, but that range was 0.5 to 1.6, and it predicted the changes between one laboratory's films no better than assuming none. In–Zn and In–Ga–Zn oxides read 0.45 to 0.75, and no oxide of Hf or Zr could be checked. Other temperatures are nearly unchecked, and the cold values can be much lower still, as Si₃N₄'s was at 100 K.", "at_300_k_w_per_m_k": 0.647, "along_x_y_and_z_at_300_k_w_per_m_k": [0.598, 0.835, 0.507], "by_temperature_w_per_m_k": {"100 K": 0.36, "150 K": 0.469, "200 K": 0.545, "250 K": 0.602, "300 K": 0.647, "400 K": 0.711, "500 K": 0.753, "600 K": 0.782}}, "dielectric_response": {"method": "Perturbation theory in r²SCAN+rVV10 by our DFT code, on a shifted 2×2×2 mesh, with the ions' part from the harmonic modes at Γ. One soft mode can dominate that part in a cell.", "known_error": "These weren't themselves checked against measurements. In 356 oxide cells both constants were a median 2% above those of a method in VASP, whose static constant erred by about 25% against measured oxides. That one was 1.6 to 1.8 times too high for five of nine films with much La or Zr, and only 0.4 to 0.6 of the four highest measured constants, those of Nb₂O₅, SrTa₂O₆, LaLuO₃ and a bismuth borate.", "electronic_dielectric_constant": 2.22, "static_dielectric_constant": 5.48, "mean_born_charges_e": {"B": 2.16, "Na": 1.09, "O": -1.56, "Si": 3.07}}, "run_times": ["r²SCAN+rVV10 relaxation, perturbation theory with a field and Allen–Feldman sums in our DFT code (98 atoms): 395 s on 16 vCPUs (AMD EPYC)."]}